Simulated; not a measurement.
{"formula": "KUPuBr6", "space_group": "P-31c", "property": "orbital make-up of the electronic states", "method": {"name": "r²SCAN+U (U = 1 eV on uranium and 1 eV on Pu), with Löwdin's projections of the states", "program": "dft", "known_error": "We haven't tested it with a U on an f shell, and without a U another choice of orbitals often changes a share by 10 to 60% of itself, and typically moves a centre by 0.1 eV, or by 0.3 for an early metal's d and 0.7 for a metal's p."}, "notes": ["The DFT code projects the states on free atoms' orbitals, made orthogonal by Löwdin's method, and our own script averages over energy, so counts and shares are approximate.", "A shell's centre is the mean energy of the middle 80% of its filled states, over all its element's atoms, and its marks are the means around their 10% and 90% points. Its count includes its share of the bonds, so a formally empty shell has one too.", "Energies are from the valence-band top, and states are counted down to −12 eV, or −17 for K 3p, U 6d, Pu 6d and Br 4p. A shell may have gaps between its marks, so its centre is a mean and needn't be a level. Weight in a distant band can pull a mark far out, and the centre too.", "The U lowers the filled states of the shell that it acts on and raises the empty ones, so these figures depend on its size.", "In reality the 5f states of U and Pu are much changed by spin–orbit coupling and by correlation, which are left out, so their figures are only a rough guide.", "The shares of the highest filled and the lowest empty state are means over any states that are degenerate with them. Those within 0.3 eV can differ, since a flatter band nearby can outweigh that state.", "The rest of the states lies in shells that aren't named, such as most elements' outer s, or in no orbital, as between the atoms. Most metals' empty p shells aren't projected on, so their neighbours' counts and shares take in part of that weight.", "The d shells of U and Pu are wide enough to take in part of the neighbours' states, so their weight in the filled states can be too high.", "These states are calculated without spin–orbit coupling, which would split Br 4p.", "The remaining notes are on the crystal's structure and ground state.", "The ground state's moments on uranium and plutonium are the spins alone, without the orbital moments that spin–orbit coupling brings. The real moments on uranium and plutonium, and their order, may be quite different, or they may vanish.", "The ground state's two gaps alone don't show whether spin–orbit coupling has inverted the bands.", "In our tests on UO₂, CeO₂ and CeF₃, the gap in r²SCAN+U was about 1 to 3 eV too narrow (against the measured gaps in Chen and Kaltsoyannis, J. Phys. Chem. C 126, 11426, 2022; Lukens et al., Chemical Science, 2023; and Itoh et al., Journal of Luminescence, 2009).", "With spin–orbit coupling a gap in r²SCAN+U is usually too narrow, unless the bands are inverted, so it needn't be nearer the real one than the gap without.", "r²SCAN+U can choose the wrong magnetic order, or give one to a crystal that really has none."], "caution": "The crystal's structure or ground state is in some doubt; see the notes after the results.", "structure": {"cell": {"a": 7.683, "c": 13.977}, "sites": [["K", "2b", 0, 0, 0], ["U", "2c", "1/3", "2/3", 0.25], ["Pu", "2d", "2/3", "1/3", 0.25], ["Br", "12i", 0.0083, 0.3658, 0.1298]], "relaxed_in": "r²SCAN+U (U = 1 eV on uranium and 1 eV on Pu)", "starting_structure": "a calculated one from the Alexandria database"}, "values": {"filled_shells": {"K 3p": {"electrons_per_atom": 6.0, "centre_eV": -15.66, "lower_mark_eV": -15.7, "upper_mark_eV": -15.6}, "U 6d": {"electrons_per_atom": 1.5, "centre_eV": null, "lower_mark_eV": null, "upper_mark_eV": -4.0}, "U 5f": {"electrons_per_atom": 3.2, "centre_eV": -1.53, "lower_mark_eV": -3.3, "upper_mark_eV": -1.4}, "Pu 6d": {"electrons_per_atom": 1.2, "centre_eV": null, "lower_mark_eV": null, "upper_mark_eV": -4.5}, "Pu 5f": {"electrons_per_atom": 6.0, "centre_eV": -0.35, "lower_mark_eV": -0.9, "upper_mark_eV": 0.0}, "Br 4p": {"electrons_per_atom": 5.4, "centre_eV": -4.85, "lower_mark_eV": -5.7, "upper_mark_eV": -4.2}}, "shares_within_0.3_eV_of_the_valence_band_top_percent": {"Pu 5f": 96, "Br 4p": 1, "U 6d": 1, "U 5f": 1, "the rest": 1}, "shares_within_0.3_eV_of_the_conduction_band_bottom_percent": {"U 5f": 60, "U 6d": 15, "Pu 6d": 14, "Br 4p": 5, "Pu 5f": 2, "the rest": 5}, "shares_of_the_highest_filled_state_percent": {"Pu 5f": 95, "Br 4p": 3, "U 5f": 1, "U 6d": 1, "the rest": 1}, "shares_of_the_lowest_empty_state_percent": {"U 6d": 33, "U 5f": 30, "Pu 6d": 23, "Br 4p": 5, "Pu 5f": 2, "the rest": 7}, "other_spins_edge_below_the_valence_band_top_eV": 4.05, "other_spins_edge_above_the_conduction_band_bottom_eV": 0.59, "top_and_bottom_have_opposite_spins": false}, "ground_state": {"method": "r²SCAN+U", "program": "dft", "energy_above_hull_meV_per_atom": 37, "magnetic_order": "ferromagnetic", "kind_of_order_is_decided_in_this_method": false}, "notes_on_the_results": {"notes": ["Part of U 6d lies far down, among the s bands, which pull its lower mark down to −11.4 eV, and can pull its centre too, which comes out at −5.38 eV, so neither is given as a value.", "Part of Pu 6d lies far down, among the s bands, which pull its lower mark down to −15.7 eV, and can pull its centre too, which comes out at −6.06 eV, so neither is given as a value.", "The highest energy at which K 3p holds most of the states is −15.59 eV, and the next band begins 9.45 eV above that.", "The remaining notes are on the crystal's structure and ground state.", "The lowest calculated mixture of competing phases rests on the fitted energy of U, with which that metal's compounds can be off by 1 eV for each of its atoms. Alloys and other metal-rich compounds of U are left out in r²SCAN+U, and one of them might lower the mixture.", "The magnetic order is undecided, since the lowest states are too close to rank with confidence.", "The electrons with a U may settle in several states, and this is the lowest that a search found in this cell."]}, "run_times": {"this_property": ["r²SCAN+U single point with density of states (18 atoms, 75 k-points, 324-point k-mesh for the density of states, spin-polarised): 2.1 min on 16 vCPUs (Intel Xeon)."]}}